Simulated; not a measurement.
{"formula": "SrBi2B4O10", "space_group": "P-1", "property": "spin–orbit splittings at the band edges", "method": {"name": "r²SCAN with spin–orbit coupling", "program": "dft", "known_error": "In our tests on 11 semiconductors with no atom heavier than tellurium, r²SCAN's split-off energies were typically 5% under the measured ones (in Carrier and Wei, arXiv:cond-mat/0403409), while its gaps are usually too narrow, and its spin splittings have had only one test against measurement (Sakano et al., arXiv:1205.3005)."}, "notes": ["The bands, and so the gap, were made self-consistent with spin–orbit coupling, with no atom moved.", "The crystal has an inversion, which with time reversal keeps every level twofold, so no band's spins are split.", "Coordinates of k are in the reciprocal axes of the conventional cell.", "The remaining notes are on the crystal's structure and ground state.", "With spin–orbit coupling a gap in r²SCAN is usually too narrow, so it needn't be nearer the real one than the gap without."], "values": {"r²SCAN_gap_without_the_coupling_eV": 4.19, "r²SCAN_gap_with_the_coupling_eV": 3.59, "valence_top_at": "Γ", "conduction_bottom_at": "zone-boundary point k = (0.5, 0, 0)", "valence_spin_splitting_meV": 0, "valence_spin_splitting_coefficient_α_eV_Å": 0, "conduction_spin_splitting_meV": 0, "conduction_spin_splitting_coefficient_α_eV_Å": 0}, "structure": {"cell": {"a": 6.814, "b": 6.896, "c": 9.823, "alpha": 96.16, "beta": 109.12, "gamma": 101.61}, "sites": [["Sr", "2i", 0.0344, 0.3488, 0.166], ["Bi", "2i", 0.2653, 0.8613, 0.3361], ["Bi", "2i", 0.3017, 0.4775, 0.5978], ["B", "2i", 0.1542, 0.8921, 0.6326], ["B", "2i", 0.2005, 0.1998, 0.8248], ["B", "2i", 0.3975, 0.7042, 0.073], ["B", "2i", 0.4136, 0.2498, 0.0956], ["O", "2i", 0.0595, 0.317, 0.7493], ["O", "2i", 0.0824, 0.6842, 0.6056], ["O", "2i", 0.1149, 0.985, 0.7516], ["O", "2i", 0.211, 0.6681, 0.0947], ["O", "2i", 0.2202, 0.2085, 0.982], ["O", "2i", 0.2513, 0.9941, 0.5517], ["O", "2i", 0.3553, 0.6073, 0.4142], ["O", "2i", 0.3964, 0.7269, 0.933], ["O", "2i", 0.4125, 0.2799, 0.8176], ["O", "2i", 0.4226, 0.2774, 0.2363]], "relaxed_in": "r²SCAN", "starting_structure": "a calculated one from the Materials Project"}, "ground_state": {"method": "r²SCAN", "program": "dft", "energy_above_hull_meV_per_atom": 0, "magnetic_order": "none"}, "notes_on_the_results": {"notes": ["Without the coupling, neither edge is a threefold level that lies clear of the other bands, so no split-off energy is given.", "The remaining notes are on the crystal's structure and ground state.", "Without spin–orbit coupling, a wide gap in r²SCAN of an oxide of Bi is typically within about 10% of the measured edge of absorption."]}, "run_times": {"this_property": ["r²SCAN+SOC single point with band energies (34 atoms, 24 k-points, with a search for the band edges over many further k-points): 27 s on 16 vCPUs (AMD EPYC)."]}}